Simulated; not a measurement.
{"formula": "SrZn(SeO4)2", "space_group": "R-3", "property": "phonon spectrum", "method": {"name": "harmonic phonons by finite displacements in r²SCAN", "program": "The DFT code for the forces and phonopy 4.13 for the interpolation, with our own scripts for the force constants and sums", "known_error": "In our tests of r²SCAN on insulators without moments, the highest optical frequency at Γ, without any longitudinal shift, was typically 1.3% from the measured one (91 crystals) and the entropy at 298 K 1.2% (62), with nine in ten within about 6 and 4%, but one soft polar mode was 30% too low."}, "notes": ["The force constants are from frozen waves at 4 distinct wavevectors, on a superlattice that is at least 9 Å across.", "The LO–TO splitting is from Born charges and ε∞ found by perturbation theory with r²SCAN.", "The optical frequencies at Γ are without the shift of the longitudinal modes.", "On a superlattice under 10 Å across the displacements may be off by 5% or more, since it has few of the long waves on which they rest.", "The sums over the modes are given whether or not the crystal survives to each temperature, and leave out anharmonicity and thermal expansion.", "An instability between the calculated wavevectors could be missed, as could a weak one to a uniform strain.", "The Debye temperature is that of a Debye spectrum with the same mean frequency, and can lie far from the usual one, which rests on the sound waves.", "The dispersion's lines are in the reciprocal axes of the conventional cell, and run from Γ up to the wave that doubles the primitive cell. A point with * is interpolated, which is least sure for the lowest branches, and can make a real mode imaginary. At ζ = 0 the longitudinal modes have their shift for that direction. On a superlattice under 10 Å across, a low mode with * can be off by half or more, as one was in our test of HfVGe.", "Wavevectors q are in the reciprocal axes of the conventional cell.", "The remaining notes are on the crystal's structure and ground state.", "The gap in r²SCAN is typically 20 to 30% too narrow, by our tests."], "values": {"has_imaginary_modes": false, "highest_frequency_cm-1": 918, "optical_frequencies_at_gamma_cm-1": [79, 79, 99, 112, 112, 121, 121, 156, 175, 175, 178, 191, 191, 283, 296, 334, 334, 363, 363, 390, 434, 434, 435, 436, 436, 833, 841, 841, 841, 853, 853, 857, 895], "highest_longitudinal_frequency_at_gamma_cm-1": 915, "frequencies_at_zone_boundary_cm-1": {"q = (0, 1/2, 1)": [46, 66, 70, 75, 95, 101, 109, 136, 144, 148, 168, 169, 180, 185, 194, 204, 227, 259, 341, 349, 353, 374, 397, 411, 438, 449, 452, 462, 828, 835, 846, 856, 858, 864, 882, 917], "q = (0, 0, 3/2)": [58, 58, 58, 58, 73, 93, 93, 102, 147, 147, 150, 150, 160, 193, 193, 202, 281, 296, 348, 348, 357, 357, 423, 423, 438, 444, 444, 446, 839, 840, 840, 842, 854, 854, 895, 909], "q = (1/2, 0, 1/2)": [62, 68, 77, 89, 92, 108, 115, 139, 145, 152, 158, 164, 167, 178, 189, 209, 225, 262, 339, 340, 365, 366, 405, 410, 440, 442, 447, 473, 832, 834, 845, 858, 864, 866, 878, 912]}, "dispersion_cm-1": {"(ζ, 0, 0)": {"ζ = 0": [0, 0, 0, 79, 91, 99, 112, 121, 121, 126, 156, 175, 178, 191, 191, 219, 283, 296, 334, 340, 363, 363, 390, 434, 435, 436, 436, 477, 833, 841, 841, 841, 853, 857, 895, 915], "ζ = 3/4*": [43, 52, 74, 84, 99, 102, 107, 119, 139, 149, 152, 165, 173, 185, 192, 197, 254, 276, 340, 351, 356, 366, 397, 423, 432, 444, 445, 473, 832, 836, 843, 855, 857, 864, 880, 915], "ζ = 3/2": [46, 66, 70, 75, 95, 101, 109, 136, 144, 148, 168, 169, 180, 185, 194, 204, 227, 259, 341, 349, 353, 374, 397, 411, 438, 449, 452, 462, 828, 835, 846, 856, 858, 864, 882, 917]}, "(ζ, ζ, 0)": {"ζ = 0": [0, 0, 0, 79, 91, 99, 112, 121, 121, 126, 156, 175, 178, 191, 191, 219, 283, 296, 334, 340, 363, 363, 390, 434, 435, 436, 436, 477, 833, 841, 841, 841, 853, 857, 895, 915], "ζ = 1/3*": [42, 74, 74, 90, 93, 108, 112, 129, 147, 155, 163, 165, 166, 186, 189, 205, 238, 239, 342, 347, 361, 366, 405, 406, 443, 446, 447, 469, 833, 833, 854, 855, 864, 868, 873, 912], "ζ = 1/2": [46, 66, 70, 75, 95, 101, 109, 136, 144, 148, 168, 169, 180, 185, 194, 204, 227, 259, 341, 349, 353, 374, 397, 411, 438, 449, 452, 462, 828, 835, 846, 856, 858, 864, 882, 917]}, "(0, 0, ζ)": {"ζ = 0": [0, 0, 0, 79, 79, 112, 112, 121, 121, 134, 156, 175, 175, 191, 191, 198, 284, 296, 334, 334, 363, 363, 434, 434, 435, 436, 436, 448, 839, 841, 841, 841, 853, 853, 895, 909], "ζ = 3/4*": [30, 30, 43, 77, 77, 98, 98, 121, 133, 133, 159, 165, 165, 192, 192, 200, 282, 296, 340, 340, 361, 361, 427, 427, 436, 441, 441, 447, 839, 840, 840, 842, 854, 854, 895, 909], "ζ = 3/2": [58, 58, 58, 58, 73, 93, 93, 102, 147, 147, 150, 150, 160, 193, 193, 202, 281, 296, 348, 348, 357, 357, 423, 423, 438, 444, 444, 446, 839, 840, 840, 842, 854, 854, 895, 909]}}, "density_of_states": {"bin_width_cm-1": 50, "percent_of_modes": [2, 12, 12, 15, 4, 3, 5, 8, 12, 3, 0, 0, 0, 0, 0, 0, 8, 11, 3]}, "mean_frequency_cm-1": 375, "mean_frequency_by_element_cm-1": {"Sr": 86, "Zn": 163, "Se": 338, "O": 446}, "debye_temperature_of_the_mean_frequency_K": 718, "widest_gap_cm-1": 350, "branch_groups": [{"branches": 16, "range_cm-1": [0, 219], "kinetic_energy_percent": {"O": 43, "Se": 22, "Sr": 19, "Zn": 16}}, {"branches": 2, "range_cm-1": [225, 296], "kinetic_energy_percent": {"O": 79, "Zn": 15}}, {"branches": 4, "range_cm-1": [334, 375], "kinetic_energy_percent": {"O": 96}}, {"branches": 6, "range_cm-1": [390, 477], "kinetic_energy_percent": {"O": 82, "Se": 16}}, {"branches": 7, "range_cm-1": [827, 895], "kinetic_energy_percent": {"O": 85, "Se": 15}}, {"branches": 1, "range_cm-1": [909, 918], "kinetic_energy_percent": {"O": 79, "Se": 21}}], "zero_point_energy_meV_per_atom": 69.7, "vibrational_free_energy_meV_per_atom": {"50 K": 69, "100 K": 67, "200 K": 55, "298 K": 35, "600 K": -60, "1000 K": -240}, "vibrational_entropy_J_per_K_mol_atoms": {"50 K": 2.3, "100 K": 7.1, "200 K": 15.7, "298 K": 22.5, "600 K": 37.1, "1000 K": 49.1}, "isochoric_heat_capacity_J_per_K_mol_atoms": {"50 K": 4.5, "100 K": 9.5, "200 K": 15.3, "298 K": 18.6, "600 K": 22.7, "1000 K": 24.0}, "isochoric_specific_heat_at_298_K_J_per_g_K": 0.508, "mean_on_site_force_constant_N_per_m": {"Sr": 49, "Zn": 125, "Se": 946, "O": 262}, "rms_displacement_along_one_axis_at_298_K_Å": {"Sr": 0.129, "Zn": 0.096, "Se": 0.084, "O": 0.113}, "rms_displacement_along_one_axis_at_0_K_Å": {"Sr": 0.051, "Zn": 0.045, "Se": 0.037, "O": 0.063}, "rms_displacement_by_axis_at_298_K_Å": {"Sr": {"c": 0.14, "perpendicular to c": 0.122}, "Zn": {"c": 0.101, "perpendicular to c": 0.093}, "Se": {"c": 0.091, "perpendicular to c": 0.081}, "O": {"c": 0.121, "perpendicular to c": 0.109}}}, "structure": {"cell": {"a": 4.951, "c": 21.732}, "sites": [["Sr", "3a", 0, 0, 0], ["Zn", "3b", 0, 0, 0.5], ["Se", "6c", 0, 0, 0.2451], ["O", "6c", 0, 0, 0.321], ["O", "18f", 0.0002, 0.3202, 0.2242]], "relaxed_in": "r²SCAN", "starting_structure": "a calculated one from the Alexandria database"}, "ground_state": {"method": "r²SCAN", "program": "dft", "energy_above_hull_meV_per_atom": 51, "magnetic_order": "none"}, "notes_on_the_results": {"notes": ["The zone's boundary is listed only where a wave doubles the cell. The softest mode there has 46% of its kinetic energy on Sr, 22% on O, 20% on Se and 13% on Zn. Sr moves furthest."]}, "run_times": {"this_property": ["r²SCAN single point, 15 runs (12 atoms, 128 k-points): 17 to 60 s each on 4 vCPUs (Intel Xeon), summing to 8.6 min.", "r²SCAN single point, 45 runs (24 atoms, 64 k-points): 7 to 65 s each on 16 vCPUs, summing to 14 min.", "r²SCAN DFPT permittivity and Born charges with their ground state (12 atoms, 81 k-points, further k-points of its own for the field's response): 11 s on 16 vCPUs (Intel Xeon).", "phonopy, phonon spectrum and thermal properties from given force constants (12 atoms): 6 s on 4 vCPUs (AMD EPYC).", "phonopy, phonon density of states from given force constants (12 atoms): 4 s on 4 vCPUs (AMD EPYC).", "phonopy, phonon dispersion from given force constants (12 atoms): 1 s on 4 vCPUs (AMD EPYC).", "Together these used 4.4 vCPU-hours."]}}